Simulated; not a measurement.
{"formula": "La4Pd3Ag", "space_group": "Pmm2", "property": "relaxed structure and formation energy", "method": {"name": "r²SCAN", "program": "dft", "known_error": "On alloys and other crystals with few anions or none in our tests, it missed measured formation enthalpies by 0.05 eV per atom and volumes by 1.5% on average. Its competing phases and elements may have used any of our builds. Put on one zero, their energies agreed within 0.13 meV per atom in nine of ten, but about one magnetic run in fifty ended in another state."}, "notes": ["A learned potential took the relaxation's first steps, and DFT finished it. No distortion of lower symmetry was looked for, except any that an order of spins or orbitals brings, so the crystal may be unstable against one.", "The hull is built from a list of measured and predicted phases of these elements, in the same method. Most of those were relaxed by a learned potential and then loosely by DFT, which in a few left the potential's cell as it was.", "In our tests the cohesive energies of 22 transition metals missed by 0.4 eV per atom on average, and a compound carries its elements' errors in proportion.", "The states at the Fermi level are averaged over about 0.1 eV.", "A label such as La1 counts that element's sites, in the structure's order.", "The formation energy is relative to double hcp La, fcc Pd (ferromagnetic in r²SCAN, unlike the real metal; the moments lower that metal by about 10 meV per Pd atom) and fcc Ag.", "Our list of phases has no other structure of this formula, so none was compared."], "values": {"formation_energy_eV_per_atom": -0.688, "energy_above_hull_meV_per_atom": 12, "cohesive_energy_eV_per_atom": 4.55, "band_gap_eV": 0.0, "states_at_fermi_level_per_eV_per_atom": 0.83, "unenhanced_sommerfeld_coefficient_mJ_per_K2_per_mol_of_atoms": 1.95, "density_g_per_cm3": 7.72, "volume_Å3_per_atom": 26.42, "magnetic_order": "none", "dimensions_of_bonding": 3, "is_polar": true, "nearest_neighbours_Å": {"La–Pd": 2.97, "Pd–Ag": 3.0, "Pd–Pd": 3.06}, "neighbours": {"La1": "3 Pd (1 at 3.08 and 2 at 3.18 Å), 4 Ag at 3.17 Å and 8 La (2 at 3.93, 2 at 4.00 and 4 at 4.08 Å)", "La2": "5 Pd (1 at 2.97 and 4 at 3.18 Å), 2 Ag at 3.19 Å and 8 La (2 at 3.93, 4 at 3.96 and 2 at 4.00 Å)", "La3": "7 Pd (1 at 3.11, 4 at 3.15 and 2 at 3.17 Å) and 8 La (2 at 3.75, 4 at 3.96 and 2 at 4.00 Å)", "La4": "6 Pd (2 at 3.11 and 4 at 3.14 Å), 1 Ag at 3.27 Å and 8 La (2 at 3.75, 2 at 4.00 and 4 at 4.08 Å)", "Pd1": "2 Pd at 3.06 Å and 7 La (1 at 3.08, 4 at 3.14 and 2 at 3.17 Å)", "Pd2": "7 La (1 at 2.97, 2 at 3.11 and 4 at 3.15 Å) and 2 Pd at 3.06 Å", "Pd3": "2 Ag at 3.00 Å and 7 La (1 at 3.11 and 6 at 3.18 Å)", "Ag": "2 Pd at 3.00 Å and 7 La (4 at 3.17, 2 at 3.19 and 1 at 3.27 Å)"}, "lowest_mixture_of_other_formulas": [{"formula": "LaPd", "space_group": "Cmcm", "share_of_atoms": 0.75, "formation_energy_eV_per_atom": -0.844, "structure_is_from": "the Materials Project"}, {"formula": "LaAg", "space_group": "Pnma", "share_of_atoms": 0.25, "formation_energy_eV_per_atom": -0.268, "structure_is_by_analogy": true}], "energy_above_that_mixture_meV_per_atom": 12}, "structure": {"cell": {"a": 4.003, "b": 4.752, "c": 11.109}, "sites": [["La", "1a", 0, 0, 0], ["La", "1b", 0, 0.5, 0.2812], ["La", "1c", 0.5, 0, 0.5016], ["La", "1d", 0.5, 0.5, 0.7625], ["Pd", "1a", 0, 0, 0.7225], ["Pd", "1b", 0, 0.5, 0.5487], ["Pd", "1c", 0.5, 0, 0.2219], ["Ag", "1d", 0.5, 0.5, 0.0572]], "relaxed_in": "r²SCAN", "before_relaxation": {"source": "a calculated one from the Alexandria database", "space_group": "Pmm2", "cell": {"a": 3.99, "b": 4.783, "c": 11.159}, "sites": [["La", "1a", 0, 0, 0], ["La", "1b", 0, 0.5, 0.2824], ["La", "1c", 0.5, 0, 0.5024], ["La", "1d", 0.5, 0.5, 0.7646], ["Pd", "1a", 0, 0, 0.7247], ["Pd", "1b", 0, 0.5, 0.5495], ["Pd", "1c", 0.5, 0, 0.2238], ["Ag", "1d", 0.5, 0.5, 0.0575]]}}, "notes_on_the_results": {"notes": ["The relaxed crystal is itself among the listed phases, one from Alexandria.", "No lower state came from starting with parallel or opposed spins."]}, "run_times": {"relaxation_and_ground_state": ["The learned potential PET-MAD, first guess at the structure, which DFT may not use (8 atoms): 22 s on 4 vCPUs (Intel Xeon).", "r²SCAN single point, 13 runs (8 atoms): from 12 s (180 k-points, light settings) to 39 s (180 k-points, spin-polarised, light settings) on 4 vCPUs, summing to 6.8 min.", "r²SCAN relaxation, 2 runs (8 atoms, 6 steps): 13 s (192 k-points) and 30 s (432 k-points) on 16 vCPUs (AMD EPYC).", "r²SCAN single point with band energies (8 atoms, 210 k-points, bands at 197 k-points): 30 s on 16 vCPUs (Intel Xeon).", "Together these used 48 vCPU-minutes."]}}